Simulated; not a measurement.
{"series": "A radical breaks one of a surface atom's bonds (the etchant: F; the surface: Si(100)-(2×1), with one F on each dimer atom; the site: 1; the atom's end groups: F; the atom's bonds to the solid: 3; the atom that the radical attacks: the reacting one; the reacting element: Ge; the kind of bond: one to the solid)", "what_changes": "the bond", "about": "These values are gathered from the members' own records, and the series may have further members that aren't given here. A pair of members is compared in the methods that have both. The methods disagree on it if two put it in opposite orders, each by more than any stated margin, and it's otherwise too close to tell if one is within that margin. Signs are counted likewise. A percentage is null where the mean size is within the margin. Agreement between methods doesn't show that they're right.", "quantities": [{"quantity": "the largest rise on the whole way from the reactants to the products, any desorption included, in eV", "methods_and_checks": ["Plane-wave PAW DFT on slabs in the DFT code, with no zero-point terms. A learned potential proposed the structures, r²SCAN+rVV10 converged them, and any other method is a single point on those. For five abstractions of H from silanes and germane by H or Br atoms in the gas, whose measured activation energies are 0.03 to 0.22 eV, r²SCAN+rVV10 and HSE06-D3(BJ) gave no barrier, and CCSD(T) on r²SCAN+rVV10's paths was 67% too low, so all missed our mark. The highest step of one atom's removal didn't predict the measured activation energies of eight whole etches of Si and SiO₂, and missed our mark. Three of those, all by halogens or their atoms, had a stage for which no path to a stable product was found, and the other five were off by 0.8 eV on average (about 80%). RPBE has no dispersion term, so can put a state that dispersion binds, as it does a large adsorbed molecule, far too high. The methods' agreement is therefore also counted without it. A value “on a cluster” is a hybrid's on the slab, corrected to the named method on a cluster that is cut from it, and so isn't independent of that hybrid's."], "members": [{"member": "to *Si (a back bond)", "note": "No saddle was found. Its own record lists a doubt. A search for the etchant's first reaction there has a record of its own. Its path was found by leading the etchant in along one line, and a free one may react elsewhere first.", "r²SCAN+rVV10": 0.0}, {"member": "to *SiF (a dimer bond)", "note": "No saddle was found. Its own record lists a doubt. Its path was found by leading the etchant in along one line, and a free one may react elsewhere first.", "r²SCAN+rVV10": 0.0}]}, {"quantity": "the reaction energy, in eV", "methods_and_checks": ["Plane-wave PAW DFT on slabs in the DFT code, with no zero-point terms. A learned potential proposed the structures, r²SCAN+rVV10 converged them, and any other method is a single point on those. For five abstractions of H from silanes and germane by H or Br atoms in the gas, whose measured activation energies are 0.03 to 0.22 eV, r²SCAN+rVV10 and HSE06-D3(BJ) gave no barrier, and CCSD(T) on r²SCAN+rVV10's paths was 67% too low, so all missed our mark. The highest step of one atom's removal didn't predict the measured activation energies of eight whole etches of Si and SiO₂, and missed our mark. Three of those, all by halogens or their atoms, had a stage for which no path to a stable product was found, and the other five were off by 0.8 eV on average (about 80%). RPBE has no dispersion term, so can put a state that dispersion binds, as it does a large adsorbed molecule, far too high. The methods' agreement is therefore also counted without it. A value “on a cluster” is a hybrid's on the slab, corrected to the named method on a cluster that is cut from it, and so isn't independent of that hybrid's."], "members": [{"member": "to *Si (a back bond)", "note": "Its own record lists a doubt. A search for the etchant's first reaction there has a record of its own.", "r²SCAN+rVV10": -2.95, "CCSD(T) on a cluster": -2.6, "HSE06-D3(BJ)": -2.65, "rev-vdW-DF2": -3.1, "RPBE": -2.61, "ωB97M-V on a cluster": -2.7}, {"member": "to *SiF (a dimer bond)", "note": "Its own record lists a doubt.", "r²SCAN+rVV10": -3.23, "HSE06-D3(BJ)": -3.0, "rev-vdW-DF2": -3.34, "RPBE": -2.8, "ωB97M-V on a cluster": -3.06}], "agreement": {"margin": 0.03, "all methods but CCSD(T) on a cluster and RPBE and ωB97M-V on a cluster": {"on_each_member's_sign": {"agree": 2, "disagree": 0}, "on_each_pair's_order": {"agree": 1, "disagree": 0}}, "all methods": {"on_each_member's_sign": {"agree": 2, "disagree": 0}, "on_each_pair's_order": {"agree": 1, "disagree": 0}}, "HSE06-D3(BJ) against r²SCAN+rVV10": {"on_each_member's_sign": {"agree": 2, "disagree": 0}, "on_each_pair's_order": {"agree": 1, "disagree": 0}, "mean_difference": 0.265, "mean_absolute_difference_as_percent_of_the_mean_size": 8.6, "mean_absolute_difference_in_changes_between_members_as_percent_of_their_mean_size": 25.0}, "rev-vdW-DF2 against r²SCAN+rVV10": {"on_each_member's_sign": {"agree": 2, "disagree": 0}, "on_each_pair's_order": {"agree": 1, "disagree": 0}, "mean_difference": -0.13, "mean_absolute_difference_as_percent_of_the_mean_size": 4.2, "mean_absolute_difference_in_changes_between_members_as_percent_of_their_mean_size": 14.3}, "RPBE against r²SCAN+rVV10": {"on_each_member's_sign": {"agree": 2, "disagree": 0}, "on_each_pair's_order": {"agree": 1, "disagree": 0}, "mean_difference": 0.385, "mean_absolute_difference_as_percent_of_the_mean_size": 12.5, "mean_absolute_difference_in_changes_between_members_as_percent_of_their_mean_size": 32.1}, "ωB97M-V on a cluster against r²SCAN+rVV10": {"on_each_member's_sign": {"agree": 2, "disagree": 0}, "on_each_pair's_order": {"agree": 1, "disagree": 0}, "mean_difference": 0.21, "mean_absolute_difference_as_percent_of_the_mean_size": 6.8, "mean_absolute_difference_in_changes_between_members_as_percent_of_their_mean_size": 28.6}}}]}